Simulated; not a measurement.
{"formula": "Ag5Cl7", "space_group": "P-1", "property": "band gap", "method": {"name": "HSE06, without phonons or spin–orbit coupling", "program": "dft", "known_error": "In our tests HSE06 closed several narrow gaps, of up to 0.3 eV, and an optical one of 0.75 eV. A zero can also be false where the real crystal has a lower symmetry."}, "notes": ["The calculation keeps the crystal's symmetry, so it could miss a gap that needs orbitals or charges to order, or atoms to pair."], "caution": "The crystal's structure or ground state is in some doubt; see the notes after the results.", "structure": {"cell": {"a": 3.824, "b": 6.376, "c": 11.447, "alpha": 71.94, "beta": 79.01, "gamma": 80.02}, "sites": [["Ag", "1a", 0, 0, 0], ["Ag", "2i", 0.2095, 0.3782, 0.1785], ["Ag", "2i", 0.3142, 0.231, 0.5764], ["Cl", "1b", 0, 0, 0.5], ["Cl", "2i", 0.1833, 0.9543, 0.7857], ["Cl", "2i", 0.3644, 0.5054, 0.3602], ["Cl", "2i", 0.3474, 0.3205, 0.9431]], "relaxed_in": "r²SCAN+rVV10", "starting_structure": "a calculated one from the Alexandria database"}, "values": {"band_gap_eV": 0.0}, "ground_state": {"method": "r²SCAN+rVV10", "program": "dft", "energy_above_hull_meV_per_atom": 5, "band_gap_eV": 0.0, "magnetic_order": "none"}, "notes_on_the_results": {"notes": ["The remaining notes are on the crystal's structure and ground state.", "The crystal's relaxation moved far from the starting structure.", "By the formula's charges, there are holes on its Ag or its anions, which r²SCAN+rVV10 may spread too far. So the real crystal may have moments or a gap, as most other salts with such holes do in our calculations."]}, "run_times": {"this_property": ["HSE06 single point with band energies (12 atoms, 84 k-points, bands at 13 k-points): 30 s on 32 vCPUs (AMD EPYC).", "HSE06 single point (12 atoms, 84 k-points): 36 s on 32 vCPUs (Intel Xeon).", "Together these used 35 vCPU-minutes."]}}